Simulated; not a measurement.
{"formula": "Cr4RhIr", "space_group": "F-43m", "property": "Bader charges", "method": {"name": "r²SCAN, with Bader's analysis of the density", "program": "our DFT code", "known_error": "In our tests on over 100 crystals, our DFT code's and VASP's mean charges of an element differed by 0.01 e in the median, and by about 0.3 e at most, in perchlorates, where our DFT code's match a calculation with all the electrons."}, "notes": ["A Bader charge is not an oxidation state: in a salt it's usually smaller, and in an alloy it also counts how the atoms share the space.", "Our own script averages the atoms' charges, and gives any maximum of the density on a bond between two like atoms of a non-metal or metalloid to those atoms.", "Electrons between the atoms, as in an electride, count as an atom's unless the density has a maximum there.", "The values leave out spin–orbit coupling.", "The remaining notes are on the crystal's structure and ground state.", "r²SCAN puts the magnetic metals Cr, Fe and Co too low in energy beside many of their compounds, so one that has been made can seem unstable, most of all where that element is among its competing phases."], "structure": {"cell": {"a": 6.629}, "sites": [["Cr", "16e", 0.6271, 0.6271, 0.6271], ["Rh", "4a", 0, 0, 0], ["Ir", "4c", 0.25, 0.25, 0.25]], "relaxed_in": "r²SCAN", "starting_structure": "a calculated one from the Alexandria database"}, "values": {"mean_charges_e": {"Cr": 0.46, "Rh": -0.66, "Ir": -1.17}, "mean_basin_volumes_Å3": {"Cr": 9.6, "Rh": 15.8, "Ir": 18.6}}, "ground_state": {"method": "r²SCAN", "program": "our DFT code", "energy_above_hull_meV_per_atom": 219, "magnetic_order": "none"}, "run_times": {"this_property": ["Our DFT code, r²SCAN single point with Bader charges (6 atoms, 11×11×11 k-mesh): 14 s on 4 vCPUs (AMD EPYC)."]}}